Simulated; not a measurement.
{"formula": "Ag6AuBi", "space_group": "P-6m2", "property": "electric field gradients and quadrupole couplings", "method": {"name": "r²SCAN", "program": "dft", "known_error": "These runs use's own PAW data, which differ from the ground state's."}, "notes": ["Spin–orbit coupling is left out, which can move the gradients at and beside Au and Bi. In our tests it moved some heavy elements' by next to nothing, and Bi's in Bi₂Se₃ by over half."], "caution": "Some of these results are doubtful; see the notes after them.", "structure": {"cell": {"a": 6.001, "c": 4.834}, "sites": [["Ag", "3j", 0.5081, 0.4919, 0], ["Ag", "3k", 0.8347, 0.1653, 0.5], ["Au", "1a", 0, 0, 0], ["Bi", "1d", "1/3", "2/3", 0.5]], "relaxed_in": "r²SCAN", "starting_structure": "a calculated one from the Alexandria database"}, "values": {"sites": {"Ag1": {"Vzz_1e21_V_per_m2": null}, "Ag2": {"Vzz_1e21_V_per_m2": 1.87, "asymmetry": 0.19}, "Au": {"Vzz_1e21_V_per_m2": -5.15, "asymmetry": 0.0, "isotope": "197Au", "quadrupole_coupling_size_MHz": 68.1, "highest_NQR_line_MHz": 34.1}, "Bi": {"Vzz_1e21_V_per_m2": -10.2, "asymmetry": 0.0, "Vzz_axis": "along c", "isotope": "209Bi", "quadrupole_coupling_size_MHz": 104, "highest_NQR_line_MHz": 17.3}}}, "ground_state": {"method": "r²SCAN", "program": "dft", "energy_above_hull_meV_per_atom": 66, "magnetic_order": "none"}, "notes_on_the_results": {"notes": ["The gradients are for atoms at rest. Vzz is the tensor's principal value of largest size. A coupling is the size of eQVzz/h, for the isotope's tabulated quadrupole moment Q (Stone, IAEA, INDC(NDS)-0833, 2021, and for Bi arXiv:2503.19488). A site's number counts its element's sites in the structure's order.", "In 10²¹ V/m², Vzz comes out as −0.4 (asymmetry 0.48) at Ag1. That isn't given as a value, since it changes much with the k-points.", "At Bi, a coarser mesh of k-points changes the gradient by 10%.", "By Löwdin's projections in the DFT code, Bi's p orbital along the axis of Vzz holds 1.33 electrons, and the two across it 1.26 each on average. These counts move charge from anions to cations, so they compare only between sites with like neighbours, and to about 0.03 electron. In our tests an imbalance of under 0.2 electron followed the gradient poorly.", "The gradient at Au is less sure than the known error says. Those of linear gold(I) were 11 to 38% too small, and those of square-planar gold(III) up to 1.9 mm/s off, most of all where the measured one is near zero.", "At Ag2 and Au, a coarser mesh of k-points may change the gradient by up to a quarter, or by 0.04 × 10²¹ V/m² where it is small."]}, "run_times": {"this_property": ["r²SCAN single point with electric field gradients (8 atoms, 3,332 k-points): 86 s on 4 vCPUs (Intel Xeon).", "r²SCAN single point with electric field gradients on a coarser k-mesh as a check (8 atoms, 1,573 k-points): 87 s on 4 vCPUs (Intel Xeon).", "r²SCAN single point (8 atoms, 640 k-points): 30 s on 4 vCPUs (Intel Xeon).", "Together these used 14 vCPU-minutes."]}}